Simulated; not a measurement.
{"formula": "SbSeS5", "space_group": "P1", "property": "electronic permittivity and Born charges", "method": {"name": "HSE06 perturbation theory, with the ions held, on the structure from r²SCAN+rVV10", "program": "dft", "known_error": "In our tests of HSE06 on 19 crystals without moments, the electronic permittivity was typically 2% from the measured one, and at worst 35% too low."}, "notes": ["Those differ slightly, which adds to the error of any difference between the runs, and can by itself fail a check.", "The indices and the reflectance, at normal incidence, hold well below the gap and above the vibrations, and the polarisability is by Clausius and Mossotti's relation. A single permittivity is a mean over directions, and the single index and the reflectance follow from the mean electronic permittivity. The principal indices are listed lowest first, and the birefringence is their spread.", "Tensors have x along a and y in the plane of a and b, and a Born tensor is that of the atom at its site's listed position, with a row for each direction of the field. An element's sites are numbered in the structure's order.", "The structure's stability wasn't tested in HSE06.", "The values leave out spin–orbit coupling.", "The remaining notes are on the crystal's structure and ground state.", "The gap in r²SCAN+rVV10 is typically 20 to 30% too narrow, by our tests."], "caution": "The crystal's structure or ground state is in some doubt; see the notes after the results.", "structure": {"cell": {"a": 6.346, "b": 7.174, "c": 9.685, "alpha": 68.86, "beta": 75.93, "gamma": 78.93}, "sites": [["Sb", "1a", 0, 0, 0], ["Sb", "1a", 0.3281, 1.0603, 0.282], ["Se", "1a", 0.1411, 0.1868, 0.5939], ["Se", "1a", 0.8353, 0.6874, 0.5492], ["S", "1a", -0.0565, -0.0406, 0.7675], ["S", "1a", 0.3806, 0.0939, -0.1107], ["S", "1a", 0.5125, 0.9137, 0.0753], ["S", "1a", 0.3535, 0.7039, 0.4556], ["S", "1a", 0.5756, 0.4494, 0.2105], ["S", "1a", 0.4749, 0.6906, 0.6359], ["S", "1a", 0.5967, 0.447, -0.0062], ["S", "1a", 0.6552, 1.1477, 0.3288], ["S", "1a", 0.9225, 0.3727, -0.0781], ["S", "1a", 0.9187, 0.4301, 0.4647]], "relaxed_in": "r²SCAN+rVV10", "starting_structure": "a calculated one from the Alexandria database"}, "values": {"electronic_permittivity": 5.31, "refractive_index": 2.3, "principal_refractive_indices": [2.165, 2.334, 2.405], "birefringence": 0.24, "reflectance_below_the_gap": 0.156, "electronic_polarisability_Å3_per_formula_unit": 27.9, "electronic_permittivity_tensor": [[5.37, -0.5, 0.16], [-0.5, 5.09, 0.05], [0.16, 0.05, 5.45]], "born_charges_e": [{"site": "Sb1", "mean": 2.37, "tensor": [[4.0, 0.28, -0.92], [-0.03, 1.33, 0.27], [0.42, 1.03, 1.77]]}, {"site": "Sb2", "mean": 2.49, "tensor": [[1.71, 0, -0.3], [0.34, 2.61, 0.93], [-0.72, 0.79, 3.15]]}, {"site": "Se1", "mean": 0.23, "tensor": [[0.15, 0.1, 0.03], [0.12, 0.13, -0.85], [-0.28, -0.94, 0.39]]}, {"site": "Se2", "mean": 0.44, "tensor": [[1.25, 0.07, -0.29], [-0.1, -0.12, 0.25], [-0.23, 0.14, 0.18]]}, {"site": "S1", "mean": -1.19, "tensor": [[-0.75, 0.07, -0.38], [-0.27, -0.75, 0.01], [-0.12, -0.21, -2.08]]}, {"site": "S2", "mean": -0.91, "tensor": [[-1.99, -0.24, 0.9], [0.02, -0.44, 0.08], [-0.14, 0.09, -0.3]]}, {"site": "S3", "mean": -1.09, "tensor": [[-1.25, -0.15, 0.39], [0.52, -0.98, -0.44], [0.85, -1.06, -1.04]]}, {"site": "S4", "mean": -0.82, "tensor": [[-1.05, 0.05, -0.45], [-0.03, -0.81, 0.25], [0.14, 0.49, -0.6]]}, {"site": "S5", "mean": 0.18, "tensor": [[-0.39, 0.18, 0], [-0.17, 0.92, -0.28], [0.17, -0.13, 0]]}, {"site": "S6", "mean": -0.11, "tensor": [[-0.13, 0.02, 0.82], [0.26, -0.21, -0.14], [0.06, 0.07, 0.02]]}, {"site": "S7", "mean": -0.07, "tensor": [[-0.05, 0.06, -0.02], [0.1, -0.3, 0.16], [-0.23, 0.22, 0.13]]}, {"site": "S8", "mean": -0.9, "tensor": [[-1.08, -0.25, 0.13], [-0.55, -0.86, -0.36], [0.13, 0.01, -0.75]]}, {"site": "S9", "mean": -0.34, "tensor": [[-0.21, 0.02, -0.06], [-0.18, -0.66, 0.19], [0.22, -0.56, -0.15]]}, {"site": "S10", "mean": -0.27, "tensor": [[-0.21, -0.21, 0.16], [-0.03, 0.13, -0.1], [-0.25, 0.06, -0.73]]}]}, "ground_state": {"method": "r²SCAN+rVV10", "program": "dft", "energy_above_hull_meV_per_atom": 106, "magnetic_order": "none"}, "notes_on_the_results": {"notes": ["The field's first k-mesh was too coarse, so HSE06's response is from a finer one.", "Light that passes straight through the layers has indices of 2.234 and 2.389, which differ by 0.155.", "The remaining notes are on the crystal's structure and ground state.", "The crystal's relaxation moved far from the starting structure."]}, "run_times": {"this_property": ["HSE06 single point (14 atoms, 12 k-points): 29 s on 16 vCPUs (AMD EPYC).", "HSE06 DFPT permittivity and Born charges with their ground state (14 atoms, 12 k-points): 15 min on 16 vCPUs (AMD EPYC).", "HSE06 DFPT permittivity and Born charges with their ground state (14 atoms, 60 k-points): 37 min on 32 vCPUs (AMD EPYC).", "r²SCAN DFPT permittivity and Born charges with their ground state (14 atoms, 12 k-points): 70 s on 16 vCPUs (AMD EPYC).", "r²SCAN DFPT permittivity and Born charges with their ground state (14 atoms, 48 k-points, further k-points of its own for the field's response): 5 s on one H100 GPU.", "Together these used 24 vCPU-hours and 5 s of an H100."]}}